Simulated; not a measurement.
{"formula": "NaNpSn2I8", "space_group": "P2/m", "property": "orbital make-up of the electronic states", "method": {"name": "r²SCAN+U (U = 1 eV on Np), with Löwdin's projections of the states", "program": "dft", "known_error": "We haven't tested it with a U on an f shell, and without a U another choice of orbitals often changes a share by 10 to 60% of itself, and typically moves a centre by 0.1 eV, or by 0.3 for an early metal's d and 0.7 for a metal's p."}, "notes": ["The DFT code projects the states on free atoms' orbitals, made orthogonal by Löwdin's method, and our own script averages over energy, so counts and shares are approximate.", "A shell's centre is the mean energy of the middle 80% of its filled states, over all its element's atoms, and its marks are the means around their 10% and 90% points. Its count includes its share of the bonds, so a formally empty shell has one too.", "Energies are from the valence-band top, and states are counted down to −12 eV, or −17 for Np 6d, Sn 5s, Sn 5p and I 5p. A shell may have gaps between its marks, so its centre is a mean and needn't be a level. Weight in a distant band can pull a mark far out, and the centre too.", "The U lowers the filled states of the shell that it acts on and raises the empty ones, so these figures depend on its size.", "In reality the 5f states of Np are much changed by spin–orbit coupling and by correlation, which are left out, so their figures are only a rough guide.", "The shares of the highest filled and the lowest empty state are means over any states that are degenerate with them. Those within 0.3 eV can differ, since a flatter band nearby can outweigh that state.", "The rest of the states lies in shells that aren't named, such as most elements' outer s, or in no orbital, as between the atoms. Most metals' empty p shells aren't projected on, so their neighbours' counts and shares take in part of that weight.", "The d shell of Np is wide enough to take in part of the neighbours' states, so its weight in the filled states can be too high.", "These states are calculated without spin–orbit coupling, which would split I 5p and Sn 5p.", "The remaining notes are on the crystal's structure and ground state.", "The ground state's moments on neptunium are the spins alone, without the orbital moments that spin–orbit coupling brings. The real moments on neptunium, and their order, may be quite different, or they may vanish.", "With spin–orbit coupling a gap in r²SCAN+U is usually too narrow, so it needn't be nearer the real one than the gap without.", "r²SCAN+U can choose the wrong magnetic order, or give one to a crystal that really has none."], "caution": "The crystal's structure or ground state is in some doubt; see the notes after the results.", "values": {"filled_shells": {"Np 6d": {"electrons_per_atom": 1.8, "centre_eV": null, "lower_mark_eV": null, "upper_mark_eV": -1.4}, "Np 5f": {"electrons_per_atom": 4.2, "centre_eV": -0.89, "lower_mark_eV": -1.8, "upper_mark_eV": -0.4}, "Sn 5s": {"electrons_per_atom": 2.0, "centre_eV": -5.56, "lower_mark_eV": -7.7, "upper_mark_eV": -0.5}, "Sn 5p": {"electrons_per_atom": 1.6, "centre_eV": null, "lower_mark_eV": null, "upper_mark_eV": -2.0}, "I 5p": {"electrons_per_atom": 5.3, "centre_eV": -1.95, "lower_mark_eV": -3.3, "upper_mark_eV": -0.9}}, "shares_within_0.3_eV_of_the_valence_band_top_percent": {"I 5p": 59, "Np 5f": 24, "Sn 5s": 15, "Np 6d": 1, "Sn 5p": 1, "the rest": 1}, "shares_within_0.3_eV_of_the_conduction_band_bottom_percent": {"Np 5f": 82, "Sn 5p": 7, "Np 6d": 5, "I 5p": 3, "the rest": 3}, "shares_of_the_highest_filled_state_percent": {"I 5p": 62, "Np 5f": 20, "Sn 5s": 17, "the rest": 1}, "shares_of_the_lowest_empty_state_percent": {"Sn 5p": 48, "Np 6d": 41, "I 5p": 2, "the rest": 10}, "other_spins_edge_below_the_valence_band_top_eV": 0.2, "other_spins_edge_above_the_conduction_band_bottom_eV": 0.27, "top_and_bottom_have_opposite_spins": false}, "structure": {"cell": {"a": 7.293, "b": 9.213, "c": 7.726, "beta": 91.04}, "sites": [["Na", "1a", 0, 0, 0], ["Np", "1b", 0, 0.5, 0], ["Sn", "2l", 0.5, 0.2415, 0.5], ["I", "2m", 0.2598, 0, 0.6505], ["I", "2n", 0.2409, 0.5, 0.6671], ["I", "4o", 0.2496, 0.2531, 0.1541]], "relaxed_in": "r²SCAN+U (U = 1 eV on Np)", "starting_structure": "a calculated one from the Alexandria database"}, "ground_state": {"method": "r²SCAN+U", "program": "dft", "energy_above_hull_meV_per_atom": 34, "magnetic_order": "ferromagnetic", "kind_of_order_is_decided_in_this_method": false}, "notes_on_the_results": {"notes": ["Part of Np 6d lies far down, among the s bands, which pull its lower mark down to −12.2 eV, and can pull its centre too, which comes out at −3.43 eV, so neither is given as a value.", "Part of Sn 5p lies far down, among the s bands, which pull its lower mark down to −11.2 eV, and can pull its centre too, which comes out at −3.69 eV, so neither is given as a value.", "The remaining notes are on the crystal's structure and ground state.", "The magnetic order is undecided, since the lowest states are too close to rank with confidence. The spins lie 7.3 Å or more apart and hardly couple, so they would be paramagnetic at all but the lowest temperatures.", "The electrons with a U may settle in several states, and this is the lowest that a search found in this cell."]}, "run_times": {"this_property": ["r²SCAN+U single point with density of states (12 atoms, 48 k-points, 336-point k-mesh for the density of states, spin-polarised): 2.6 min on 16 vCPUs (Intel Xeon)."]}}